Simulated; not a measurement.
{"formula": "BaMgGaSn2", "space_group": "I-4m2", "property": "Mössbauer parameters", "of": {"nucleus": "119Sn"}, "method": {"name": "r²SCAN", "program": "dft", "known_error": "In our tests its isomer shifts missed 27 measured ones by 0.12 mm/s on average, and its splittings were typically a quarter off, and too large for tin(II)."}, "notes": ["The parameters are for atoms at rest. Velocities are for the γ ray of 23.87 keV. The splitting has the sign of eQVzz, for the excited level's tabulated quadrupole moment Q of −132 mb (Stone, IAEA, INDC(NDS)-0833, 2021).", "The isomer shift is against CaSnO₃ or SnO₂, from the density at the nucleus by a straight line that is fitted to the measured shifts of 27 sites. How well it ranks similar crystals hasn't been tested.", "Spin–orbit coupling is left out, which can move the gradients at and beside Sn. In our tests it moved some heavy elements' by next to nothing, and Bi's in Bi₂Se₃ by over half.", "The remaining notes are on the crystal's structure and ground state.", "r²SCAN puts grey tin, the reference for Sn, about 0.1 eV per atom too far below white tin, the metal (against the real difference in Mehl et al., arXiv:2010.07168). So a metal's formation energy can be about 0.1 eV too high for each Sn atom, as our fit to measured intermetallics also finds, with a wide scatter. That changes its energy above the hull only where elemental Sn is a competing phase."], "structure": {"cell": {"a": 4.77, "c": 12.584}, "sites": [["Ba", "2a", 0, 0, 0], ["Mg", "2c", 0, 0.5, 0.25], ["Ga", "2d", 0, 0.5, 0.75], ["Sn", "4e", 0, 0, 0.3793]], "relaxed_in": "r²SCAN", "starting_structure": "a calculated one from the Alexandria database"}, "values": {"sites": {"Sn": {"isomer_shift_mm_per_s": 2.15, "quadrupole_splitting_mm_per_s": 1.74, "Vzz_1e21_V_per_m2": -20.8, "asymmetry": 0.28, "Vzz_axis": "at right angles to c"}}}, "ground_state": {"method": "r²SCAN", "program": "dft", "energy_above_hull_meV_per_atom": 64, "magnetic_order": "none"}, "notes_on_the_results": {"notes": ["By Löwdin's projections, Sn's valence shell holds 1.45 s and 3.08 p electrons, of which the p orbital along the axis of Vzz holds 1.29 electrons, and the two across it 0.89 each on average. These counts move charge from anions to cations, so they compare only between sites with like neighbours, and to about 0.03 electron. In our tests such counts followed large changes of a gradient, but not always those of about 10%. In a few test crystals an s electron was worth about +3.6 mm/s of shift, and a p electron −0.4."]}, "run_times": {"this_property": ["r²SCAN single point with electric field gradients (5 atoms, 3,087 k-points): 11 s on 16 vCPUs (AMD EPYC).", "r²SCAN single point with electric field gradients (5 atoms, 1,600 k-points): 25 s on 4 vCPUs (AMD EPYC).", "r²SCAN single point (5 atoms, 800 k-points): 34 s on 4 vCPUs (Intel Xeon).", "Together these used 6.9 vCPU-minutes."]}}